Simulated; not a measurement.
{"formula": "Mn3B4", "space_group": "Immm", "property": "relaxed structure and ground state", "method": {"name": "BLYP", "program": "dft", "in_general": "The crystal is relaxed with density functional theory in a plane-wave PAW code, using BLYP, a GGA functional, with spin. DFT starts from a learned potential's guess (PET-MAD or PET-OMat) where that lies near the starting structure, and from the starting structure too where the guess goes far. A few collinear magnetic orders are tried wherever a moment survives, and the relaxation keeps the starting symmetry unless such an order lowers it. All this is at 0 K, for perfectly ordered crystals, without zero-point energy, spin–orbit coupling, a Hubbard U or long-range dispersion forces."}, "structure": {"cell": {"a": 2.972, "b": 3.053, "c": 12.737}, "sites": [["Mn", "2a", 0, 0, 0], ["Mn", "4j", 0.5, 0, 0.1849], ["B", "4i", 0, 0, 0.4326], ["B", "4j", 0.5, 0, 0.357]], "relaxed_in": "BLYP", "starting_structure": "a measured one from the Crystallography Open Database", "before_relaxation": {"space_group": "Immm", "cell": {"a": 2.96, "b": 3.032, "c": 12.86}, "sites": [["Mn", "2a", 0, 0, 0], ["Mn", "4j", 0.5, 0, 0.186], ["B", "4i", 0, 0, 0.443], ["B", "4j", 0.5, 0, 0.371]]}}, "values": {"volume_Å3_per_atom": 8.26, "density_g_per_cm3": 5.98, "formation_energy_eV_per_atom": -0.284, "band_gap_eV": 0.0, "magnetic_order": "ferrimagnetic", "net_spin_moment_μB_per_formula_unit": 2.18, "largest_atomic_spin_moment_μB": 1.76}, "measured": ["Measured at an unlisted temperature: a = 2.960 Å, b = 3.032 Å and c = 12.860 Å (Acta Chemica Scandinavica, 1950; COD 1511484). The relaxed volume is 0.1% larger. Only the cell is compared, since that entry's coordinates are uncertain."], "notes_on_the_results": {"notes": ["Relaxed Mn₃B₄: space group Immm, 7 atoms in the primitive cell, 8.26 Å³ per atom, 5.98 g/cm³", "Neighbours: Mn1 has 12 B (8 at 2.30 and 4 at 2.38 Å) and 8 Mn (4 at 2.78, 2 at 2.97 and 2 at 3.05 Å). Mn2 has 7 B (2 at 2.14, 1 at 2.19 and 4 at 2.20 Å) and 10 Mn at 2.70 to 3.05 Å. B1 has 3 B (1 at 1.72 and 2 at 1.77 Å) and 6 Mn (2 at 2.14 and 4 at 2.30 Å). B2 has 2 B at 1.77 Å (114° apart) and 7 Mn (1 at 2.19, 4 at 2.20 and 2 at 2.38 Å).", "DFT ends in this structure both from the starting structure and from a learned potential's guess.", "Formation energy: −0.284 eV per atom, from α-Mn (space group I-43m, taken as ferrimagnetic, unlike the real metal) and α-rhombohedral B (space group R-3m).", "Magnetism: ferrimagnetic, with a net moment of 2.18 μB per formula unit (μ₀M = 0.440 T). Spins are parallel out to 2.70 Å, and opposed in all of the Mn1–Mn2 pairs at 2.78 Å and in none of the Mn1–Mn1 pairs at 2.97 Å. The moments within atomic spheres, whose radii are about 0.4 of each atom's shortest bond and so grow with it, are Mn1 −1.49, Mn2 1.76, B2 −0.04 μB.", "This is the lowest state found from 19 collinear starts. On the structure relaxed from parallel spins, rougher runs with fewer k-points give the states these energies in meV per Mn, by the share of pairs that are opposed: this order (none of Mn2–Mn2 at 2.68 Å and all of Mn1–Mn2 at 2.82 Å), −6.1; parallel, 0; none of Mn2–Mn2 at 2.68 Å and half of Mn1–Mn2 at 2.82 Å, +1.2; all of Mn2–Mn2 at 2.68 Å and all of Mn1–Mn2 at 2.82 Å, +73. With each relaxed and with the full k-points, this state lies 11.5 meV per Mn below parallel spins. The list leaves out further states, from +51 up.", "Band gap (BLYP): none, so it is a metal. The density of states at the Fermi level, averaged over about 0.1 eV, is 0.37 per eV per atom. Its spin polarisation is 25%, in favour of the minority spin."]}, "run_times": {"this_calculation": ["BLYP single point, 22 runs: from 4 s (7 atoms, 160 k-points, spin-polarised) to 19 s (14 atoms, 256 k-points, spin-polarised, light settings) on 4 vCPUs (AMD EPYC), summing to 3.2 min.", "BLYP single point, 5 runs (spin-polarised): from 8 s (14 atoms, 288 k-points, light settings) to 25 s (14 atoms, 256 k-points, light settings) on 16 vCPUs, summing to 60 s.", "BLYP relaxation, 4 runs (spin-polarised): from 8 s (14 atoms, 336 k-points, 7 steps) to 11 s (14 atoms, 324 k-points, 6 steps) on 16 vCPUs (AMD EPYC), summing to 41 s.", "BLYP relaxation, 2 runs (7 atoms): 8 s (243 k-points, spin-polarised, 5 steps) and 13 s (675 k-points, 7 steps) on 4 vCPUs (AMD EPYC).", "BLYP single point with band energies (7 atoms, 1,536 k-points, bands at 623 k-points, spin-polarised): 14 s on 16 vCPUs (Intel Xeon).", "Together these used 45 vCPU-minutes."]}}